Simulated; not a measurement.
{"formula": "Nd2Ni7P4", "space_group": "Pmn2_1", "property": "Bader charges", "method": {"name": "r²SCAN, with Bader's analysis of the density", "program": "our DFT code", "known_error": "In our tests on ten compounds of lanthanides with 4f in the core, our DFT code's charge on the lanthanide was 0.03 to 0.08 e higher than VASP's, and no other element's differed by more."}, "notes": ["Sites are numbered by element in the order of the structure's list, and are given only where an element's atoms differ by 0.05 e or more.", "A Bader charge is not an oxidation state: in a salt it's usually smaller, and in an alloy it also counts how the atoms share the space.", "Our own script averages the atoms' charges, and gives any maximum of the density on a bond between two like atoms of a non-metal or metalloid to those atoms.", "Electrons between the atoms, as in an electride, count as an atom's unless the density has a maximum there.", "The remaining notes are on the crystal's structure and ground state.", "Nd is calculated as trivalent, with its 4f electrons held in the core, so their moment and levels are left out. Its PAW file is pslibrary's, regenerated with an added f projector that was set by agreement with VASP."], "structure": {"cell": {"a": 3.743, "b": 9.188, "c": 10.399}, "sites": [["Nd", "2a", 0, 0.0612, 0], ["Nd", "2a", 0, 0.4364, 0.2156], ["Ni", "2a", 0, 0.0623, 0.6959], ["Ni", "2a", 0, 0.095, 0.3034], ["Ni", "2a", 0, 0.3052, 0.7908], ["Ni", "2a", 0, 0.4172, 0.5196], ["Ni", "2a", 0, 0.6815, 0.4753], ["Ni", "2a", 0, 0.725, 0.8887], ["Ni", "2a", 0, 0.7464, 0.1188], ["P", "2a", 0, 0.1844, 0.5049], ["P", "2a", 0, 0.4768, 0.9328], ["P", "2a", 0, 0.8164, 0.6899], ["P", "2a", 0, 0.8418, 0.3054]], "relaxed_in": "r²SCAN", "starting_structure": "a measured one from the Crystallography Open Database"}, "values": {"mean_charges_e": {"Nd": 1.58, "Ni": -0.02, "P": -0.76}, "charges_of_unlike_sites_e": {"Ni1": 0.03, "Ni2": 0.04, "Ni3": -0.06, "Ni4": -0.11, "Ni5": -0.01, "Ni6": 0.03, "Ni7": -0.02, "P1": -0.63, "P2": -0.76, "P3": -0.98, "P4": -0.69}, "mean_basin_volumes_Å3": {"Nd": 17.4, "Ni": 11.7, "P": 15.6}}, "ground_state": {"method": "r²SCAN", "program": "our DFT code", "energy_above_hull_meV_per_atom": 0, "magnetic_order_without_4f_moments": "none"}, "run_times": {"this_property": ["Our DFT code, r²SCAN single point with Bader charges (26 atoms, 240 k-points): 95 s on 16 vCPUs (AMD EPYC)."]}}